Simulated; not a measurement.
{"formula": "K2HfSb2O6", "space_group": "P-3m1", "property": "band gap", "method": {"name": "HSE06, without phonons or spin–orbit coupling, but for the values that name the coupling", "program": "dft", "known_error": "In our tests on 31 oxides and halides of Zn, Cd, Ga, In, Ge, Sn or Sb, HSE06's gap was nearly always narrower than the measured one, by 0.55 eV on average."}, "notes": ["The change that spin–orbit coupling makes to the gap is from HSE06 made self-consistent with it."], "values": {"band_gap_eV": 3.97, "gap_type": "indirect", "valence_top_at": "Γ", "conduction_bottom_at": "K", "least_direct_gap_eV": 4.58, "least_direct_gap_at": "Γ", "band_gap_with_spin_orbit_eV": 3.96, "least_direct_gap_with_spin_orbit_eV": 4.47}, "structure": {"cell": {"a": 5.805, "c": 7.006}, "sites": [["K", "2d", "1/3", "2/3", 0.1602], ["Hf", "1a", 0, 0, 0], ["Sb", "2d", "1/3", "2/3", 0.6872], ["O", "6i", 0.1697, 0.8303, 0.8317]], "relaxed_in": "r²SCAN+rVV10", "starting_structure": "a calculated one from the Alexandria database"}, "ground_state": {"method": "r²SCAN+rVV10", "program": "dft", "energy_above_hull_meV_per_atom": 46, "band_gap_eV": 3.21, "band_gap_with_spin_orbit_eV": 3.2, "magnetic_order": "none"}, "notes_on_the_results": {"notes": ["The remaining notes are on the crystal's structure and ground state.", "The crystal's relaxation began in space group C2/m with 11 atoms in the primitive cell, and ended within 0.03 Å of the higher symmetry of space group P-3m1."]}, "run_times": {"this_property": ["HSE06 single point with band energies (11 atoms, 36 k-points, bands at 4 k-points): 26 s on 16 vCPUs (Intel Xeon).", "HSE06 single point (11 atoms, 18 k-points): 13 s on 16 vCPUs (Intel Xeon).", "HSE06+SOC single point (11 atoms, 18 k-points): 55 s on 16 vCPUs (Intel Xeon).", "Together these used 25 vCPU-minutes."]}}